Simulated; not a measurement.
{"material": "amorphous Zn₆₇Ga₂₅In₈ oxide", "nominal_atomic_percent": {"Ga": 11.55, "In": 3.7, "O": 53.81, "Zn": 30.95}, "how_its_cells_were_made": "The learned potential PET-MAD-S 1.6 cooled 6 melts of about 102 atoms (starting temperature 2600 to 3500 K) at 57 to 78 K/ps, with its pressure corrected to DFT's, to 45% of their starting temperature, and then to 300 K in a few ps. VASP, in r²SCAN+rVV10 without spin, then relaxed each glass's atoms and volume at 0 K. Springs kept the hot anions from pairing. So fast a quench leaves more disorder than a real glass has, and the composition may really crystallise or unmix.", "cell": "Number 5 of 6. One cell's values scatter about the glass's.", "atoms_in_the_cell": {"Ga": 12, "In": 4, "O": 55, "Zn": 31}, "structure": {"method": "A learned potential's quench, last relaxed in r²SCAN+rVV10 by our DFT code.", "cubic_cell_side_angstrom": 10.864, "positions_angstrom": {"Ga": [[1.19, 8.81, 9.96], [7.77, 8.89, 10.21], [3.39, 8.01, 3.32], [5.83, 7.97, 1.47], [7.43, 10.75, 5.41], [0.3, 5.89, 10.83], [6.42, 4.76, 4.56], [4.53, 7.91, 9.57], [5.39, 6.23, 7.17], [9.7, 1.91, 7.34], [10.24, 10.08, 4.2], [5.7, 3.2, 9.65]], "In": [[1.24, 5.34, 2.82], [9.79, 9.74, 7.64], [5.56, 10.85, 2.78], [3.25, 2.41, 0.74]], "O": [[8.3, 0.62, 6.94], [5.07, 9.67, 1.07], [5.12, 0.17, 7.46], [0.62, 0.47, 3.9], [5.19, 6.67, 10.73], [4.93, 3.74, 4.87], [3.61, 0.73, 10.25], [2.45, 10.67, 6.87], [10.42, 5.62, 4.15], [6.5, 1.44, 9.85], [10.8, 2.65, 6.02], [5.88, 3.08, 7.8], [8.38, 10.17, 0.47], [9.69, 2.94, 3.0], [5.94, 6.39, 5.39], [2.77, 2.52, 7.69], [8.55, 8.48, 8.64], [1.35, 2.62, 10.82], [1.72, 3.33, 3.1], [6.8, 1.61, 1.97], [10.44, 9.14, 5.76], [2.3, 9.24, 2.46], [10.08, 8.7, 2.99], [6.04, 9.17, 9.5], [8.65, 0.14, 4.08], [7.9, 4.06, 5.47], [0.58, 8.55, 8.3], [3.85, 5.21, 7.12], [1.58, 7.17, 6.29], [0.15, 7.72, 0.16], [10.66, 0.68, 8.31], [6.85, 5.83, 8.24], [6.74, 8.93, 2.96], [4.3, 9.22, 4.43], [0.98, 10.32, 0.18], [4.35, 3.79, 1.93], [9.91, 6.1, 6.83], [9.18, 5.69, 9.98], [2.52, 6.52, 3.95], [7.16, 4.87, 2.87], [4.65, 7.0, 2.44], [3.08, 1.49, 4.88], [7.52, 7.6, 0.68], [1.08, 5.27, 9.25], [4.02, 3.73, 10.09], [8.85, 3.22, 8.2], [3.02, 8.71, 10.12], [10.42, 4.96, 1.42], [3.68, 0.9, 2.18], [4.6, 7.81, 7.72], [2.04, 5.81, 0.98], [9.55, 2.15, 0.04], [6.94, 4.01, 10.76], [5.96, 0.68, 4.69], [7.13, 9.07, 6.03]], "Zn": [[8.98, 3.79, 10.05], [7.93, 1.19, 0.35], [8.76, 6.55, 8.28], [1.71, 1.6, 6.3], [0.26, 1.07, 10.21], [5.95, 9.25, 7.51], [7.44, 4.18, 7.31], [10.83, 3.02, 1.31], [3.94, 5.59, 1.06], [4.24, 0.08, 5.66], [9.06, 4.89, 2.85], [8.26, 1.79, 3.18], [4.26, 3.31, 6.65], [3.36, 0.71, 8.36], [5.38, 10.82, 10.34], [8.45, 8.99, 2.07], [6.06, 8.16, 4.63], [6.66, 1.27, 7.86], [10.64, 7.2, 5.29], [0.56, 8.89, 1.67], [3.05, 10.16, 0.75], [0.34, 2.37, 4.07], [7.14, 5.94, 10.45], [6.27, 3.56, 1.73], [0.72, 6.45, 7.86], [3.63, 2.99, 3.67], [9.8, 4.49, 5.7], [1.85, 8.95, 6.76], [3.01, 6.03, 5.68], [2.31, 3.82, 9.09], [2.44, 0.17, 3.49]]}}, "density": {"method": "The volume that VASP's r²SCAN+rVV10 gave after the learned potential's quench.", "known_error": "It was 4% from the measured density (root mean square) in 45 oxide glasses and dense films.", "g_per_cm3": 5.44}, "thermal_conductivity": {"method": "Calculated by the harmonic theory of Allen and Feldman, in r²SCAN+rVV10 without spin, by our plane-wave PAW DFT code. That relaxed the cell's atoms again at its volume, to 0.003 eV/Å, and found its force constants by perturbation theory, at 500 eV and Γ. They were interpolated to 4×4×4 wavevectors, with the long-ranged forces of the Born charges. A mode's diffusivity sums its couplings to the others by the heat flux, and we gave that sum's delta function a Gaussian's standard deviation of 0.92 meV, which is four spacings of the lower half of the modes. The modes have Bose–Einstein statistics, and the structure is frozen at every temperature. Anharmonicity, the long free paths of sound waves, any electrons' heat and a film's interfaces are left out.", "known_error": "It usually reads low, and it failed its check on films. For about 55 bulk oxide glasses at room temperature, it gave a median 0.8 of the measured value, and 0.65 to 1.1 for eight in ten. About a quarter of those were measured as diffusivities, which we multiplied by our own heat capacities. For 19 oxide and nitride films the median was 0.8 too, but that range was 0.5 to 1.6, and it predicted the changes between one laboratory's films no better than assuming none. In–Zn and In–Ga–Zn oxides read 0.45 to 0.75, and no oxide of Hf or Zr could be checked. Other temperatures are nearly unchecked, and the cold values can be much lower still, as Si₃N₄'s was at 100 K.", "at_300_k_w_per_m_k": 0.749, "along_x_y_and_z_at_300_k_w_per_m_k": [0.718, 0.709, 0.82], "by_temperature_w_per_m_k": {"100 K": 0.467, "150 K": 0.586, "200 K": 0.662, "250 K": 0.714, "300 K": 0.749, "400 K": 0.792, "500 K": 0.815, "600 K": 0.828}}, "dielectric_response": {"method": "Perturbation theory in r²SCAN+rVV10 by our DFT code, on a shifted 2×2×2 mesh, with the ions' part from the harmonic modes at Γ. One soft mode can dominate that part in a cell.", "known_error": "These weren't themselves checked against measurements. In 356 oxide cells both constants were a median 2% above those of a method in VASP, whose static constant erred by about 25% against measured oxides. That one was 1.6 to 1.8 times too high for five of nine films with much La or Zr, and only 0.4 to 0.6 of the four highest measured constants, those of Nb₂O₅, SrTa₂O₆, LaLuO₃ and a bismuth borate.", "electronic_dielectric_constant": 3.95, "static_dielectric_constant": 13.4, "mean_born_charges_e": {"Ga": 2.76, "In": 3.09, "O": -2.0, "Zn": 2.08}}, "run_times": ["r²SCAN+rVV10 relaxation, perturbation theory with a field and Allen–Feldman sums in our DFT code (102 atoms): 631 s on 16 vCPUs (AMD EPYC)."]}